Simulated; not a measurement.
{"formula": "SrTiPd6", "space_group": "P4/mmm", "property": "electric field gradients and quadrupole couplings", "method": {"name": "r²SCAN", "program": "our DFT code", "known_error": "In our tests on 74 crystals, 83 quadrupole couplings of various elements lay typically 10% from the measured ones, and within 25% four times in five, though small ones can be far off."}, "notes": ["The gradients are for atoms at rest. Vzz is the tensor's principal value of largest size. A coupling is the size of eQVzz/h, for the isotope's tabulated quadrupole moment Q (Stone, IAEA, INDC(NDS)-0833, 2021). A site's number counts its element's sites in the structure's order."], "caution": "Some of these results are doubtful; see the notes after them.", "structure": {"cell": {"a": 4.06, "c": 8.083}, "sites": [["Sr", "1a", 0, 0, 0], ["Ti", "1b", 0, 0, 0.5], ["Pd", "1c", 0.5, 0.5, 0], ["Pd", "1d", 0.5, 0.5, 0.5], ["Pd", "4i", 0, 0.5, 0.279]], "relaxed_in": "r²SCAN", "starting_structure": "a guess, made by putting other elements into a structure that a learned potential had relaxed, and scaling its cell"}, "values": {"sites": {"Sr": {"Vzz_1e21_V_per_m2": -0.28, "asymmetry": 0.0, "isotope": "87Sr", "quadrupole_coupling_size_MHz": 2.03, "highest_NQR_line_MHz": 0.339}, "Ti": {"Vzz_1e21_V_per_m2": -0.24, "asymmetry": 0.0, "Vzz_axis": "along c", "isotope": "49Ti", "quadrupole_coupling_size_MHz": 1.42, "highest_NQR_line_MHz": 0.305}, "Pd1": {"Vzz_1e21_V_per_m2": -12.1, "asymmetry": 0.0, "isotope": "105Pd", "quadrupole_coupling_size_MHz": 193, "highest_NQR_line_MHz": 57.8}, "Pd2": {"Vzz_1e21_V_per_m2": -6.42, "asymmetry": 0.0, "isotope": "105Pd", "quadrupole_coupling_size_MHz": 102, "highest_NQR_line_MHz": 30.7}, "Pd3": {"Vzz_1e21_V_per_m2": -10.7, "asymmetry": 0.22, "isotope": "105Pd", "quadrupole_coupling_size_MHz": 170, "highest_NQR_line_MHz": 50.6}}}, "ground_state": {"method": "r²SCAN", "program": "our DFT code", "energy_above_hull_meV_per_atom": 78, "magnetic_order": "none"}, "notes_on_the_results": {"notes": ["At Ti, a coarser mesh of k-points changes the gradient by 5%.", "The gradient at Pd1, Pd2 and Pd3 is what is left of large parts that cancel. In our repeats of gradients over 0.3 × 10²¹ V/m² that passed our other checks, our DFT code's and VASP's sizes differed by over a quarter at 3 of 36 sites of Pd and 12 of 55 of Pt.", "At Sr, Pd1, Pd2 and Pd3, a coarser mesh of k-points may change the gradient by up to a quarter, or by 0.04 × 10²¹ V/m² where it is small."]}, "run_times": {"this_property": ["Our DFT code, r²SCAN single point with electric field gradients (8 atoms, 2,744 k-points): 9 s on 16 vCPUs (AMD EPYC).", "Our DFT code, r²SCAN single point with electric field gradients (8 atoms, 1,440 k-points): 28 s on 4 vCPUs (AMD EPYC).", "Together these used 4.3 vCPU-minutes."]}}